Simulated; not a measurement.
{"formula": "KNiPu2S4", "space_group": "Cmcm", "property": "plasma frequency and Fermi velocity", "method": {"name": "r²SCAN", "program": "The DFT code and BoltzTraP2 26.3.1", "known_error": "In our tests on 28 metals, its plasma frequencies missed the measured ones by 13% in the median and were mostly too high, most of all in the magnets Fe and FeSn, at 1.7 and 2.6 times the measured."}, "notes": ["BoltzTraP2 interpolated the bands from 258 irreducible k-points. The sums over the Fermi surface are at 300 K, without spin–orbit coupling. The plasma frequency is Drude's, unscreened. All electrons are taken to have one mean free path λ, which isn't calculated. Correlations that make electrons heavier are left out.", "In reality an actinide's 5f bands are much changed by spin–orbit coupling and by correlation, which are left out, so these figures are only a rough guide wherever those bands reach the Fermi level.", "These are the figures of the magnetic order that is given, and can change much with that order.", "The remaining notes are on the crystal's structure and ground state.", "A partly filled 5f shell has several states in r²SCAN, and a calculation can end in one that is up to 0.1 eV per atom above the lowest, with another gap and another ranking of the magnetic orders. In our tests, r²SCAN's volumes for metals with moments on plutonium ran from 6% too small to 10% too large.", "The ground state's moments on plutonium are the spins alone, without the orbital moments that spin–orbit coupling brings. The real moments on plutonium, and their order, may be quite different, and in many such metals they vanish.", "DFT can miss strong correlation in the 5f bands of plutonium, so the real states at the Fermi level may be quite different.", "Without a U, r²SCAN can turn an insulating sulfide or selenide with moments into a metal, as r²SCAN did GaV₄S₈ in our tests, though most such metals had no gap in HSE06 either.", "r²SCAN can give a metal moments that are too large, or that the real one lacks, and can choose the wrong order."], "caution": "The crystal's structure or ground state is in some doubt; see the notes after the results.", "structure": {"cell": {"a": 3.998, "b": 13.777, "c": 13.634}, "sites": [["K", "4c", 0, 0.1052, 0.25], ["Ni", "4c", 0, 0.8389, 0.25], ["Pu", "8f", 0, 0.3657, 0.0592], ["S", "4a", 0, 0, 0], ["S", "4c", 0, 0.422, 0.25], ["S", "8f", 0, 0.2603, 0.616]], "relaxed_in": "r²SCAN", "starting_structure": "a calculated one from the Alexandria database"}, "values": {"plasma_frequency_eV": 1.14, "rms_fermi_velocity_1e5_m_per_s": 1.88, "resistivity_times_mean_free_path_1e-16_ohm_m2": 73.4, "lowest_plasma_frequency_eV": 0.65, "highest_plasma_frequency_eV": 1.48, "resistivity_times_mean_free_path_along_best_axis_1e-16_ohm_m2": 44.3, "resistivity_times_mean_free_path_along_worst_axis_1e-16_ohm_m2": 195, "spin_polarisation_of_current_percent": 100}, "ground_state": {"method": "r²SCAN", "program": "dft", "energy_above_hull_meV_per_atom": 10, "magnetic_order": "ferrimagnetic", "kind_of_order_is_decided_in_this_method": false}, "notes_on_the_results": {"notes": ["The plasma frequency is 1.48 eV along a, 1.13 along c and 0.65 along b, with a root mean square of 1.14.", "The resistivity times λ is 44.3 × 10⁻¹⁶ Ω m² along a, 76.1 along c and 195 along b, with a harmonic mean of 73.4.", "The mean plasma frequency is 1.14 eV for the majority spin and 0.00 eV for the minority spin, which add in squares. In these sums the two spins have 0.33 and 0.00 states per eV and atom. With one relaxation time, the current's spin polarisation is 100%, in favour of the majority spin.", "The remaining notes are on the crystal's structure and ground state.", "The magnetic order is undecided, since the lowest states are too close to rank with confidence.", "Spin–orbit coupling takes the ground state's density of states at the Fermi level from 0.34 to 0.46 per eV per atom."]}, "run_times": {"this_property": ["r²SCAN single point with band energies, 5 runs (16 atoms, 240 k-points, spin-polarised): from 2.6 min (bands at 50 k-points) to 6.6 min (bands at 320 k-points) on 16 vCPUs (Intel Xeon), summing to 21 min.", "BoltzTraP2, band interpolation and Boltzmann transport, 3 runs (16 atoms, 19 bands): from 2 s (50 irreducible k-points) to 3 s (258 irreducible k-points) on 4 vCPUs (AMD EPYC), summing to 7 s.", "Together these used 5.5 vCPU-hours."]}}